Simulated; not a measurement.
{"formula": "Cu2Al2SeS3", "space_group": "C2", "property": "lattice thermal conductivity", "of": {"temperature_K": 600}, "method": {"name": "the phonons' Boltzmann equation with three-phonon, four-phonon and isotope scattering, and wave-like tunnelling between branches, on forces from r²SCAN", "program": "The DFT code, phono3py 4.13 and FourPhonon 1.3, with our own scripts for the force constants", "known_error": "In our test of r²SCAN near 300 K on 7 crystals with such strongly damped phonons, it was typically a factor of 1.4 from the measured value, and mostly too low."}, "notes": ["Se and S are ordered here on sites with like surroundings, over which a real sample may mix them at random. The conductivity is the ordered model's. Scattering by disorder is left out, so the disordered alloy's may be several times lower, above all where it mixes unlike masses.", "The conductivity is a mean over directions, for the perfect lattice as it is at 0 K, whether or not that survives to this temperature.", "The force constants were fitted to the forces in 178 randomly displaced supercells, with Born charges found by perturbation theory with r²SCAN.", "The strongest bonds set the cubic forces' share, which says little of a loosely held atom.", "The carriers' medians are weighted by the heat that each mode carries, and that of the free path needn't be the product of the other two. These medians follow whichever modes still carry the heat, so more scattering can raise them.", "Branches are counted from the lowest at each wavevector.", "The phonons' mesh has 1,210 wavevectors, and a listed mode's share of the heat is that of all its equivalent wavevectors together. The modes nearest Γ also stand for the longer waves that the mesh misses, so their shares, and those of the lowest frequencies, depend on the mesh. The four-phonon rates are sampled at random, so the lifetime and share of a mode that is scattered mostly that way can be far off.", "Tunnelling between branches is in the conductivity, and is left out of the shares of the heat and of the medians.", "The grains' walls are taken to scatter every phonon. The values by axis within one grain have the bulk crystal's tunnelling.", "Wavevectors q are in the reciprocal axes of the conventional cell.", "The remaining notes are on the crystal's structure and ground state.", "r²SCAN puts Cu's and Ag's filled d levels too high, so such a compound's gap is typically 0.6 to 1.1 eV too narrow, and can close."], "caution": "Some of these results are doubtful; see the notes after them.", "values": {"conductivity_W_per_m_K": 2.7, "conductivity_by_axis_W_per_m_K": {"a": 2.8, "b": 2.5, "c": 2.8}, "isotopically_pure_conductivity_W_per_m_K": 2.7, "conductivity_in_100_nm_grains_W_per_m_K": 1.5, "conductivity_by_axis_within_one_100_nm_grain_W_per_m_K": {"a": 1.6, "b": 1.4, "c": 1.5}, "frequency_below_which_heat_is_carried_in_100_nm_grains_cm-1": {"50%": 46, "90%": 110}, "percent_of_heat_by_the_lowest_three_branches_in_100_nm_grains": 86, "lattice_thermal_diffusivity_mm2_per_s": 1.3, "isochoric_heat_capacity_MJ_per_m3_K": 2.09, "heat_carriers": {"median_free_path_nm": 83, "median_speed_km_per_s": 2.9, "median_lifetime_ps": 27, "percent_of_heat_capacity_that_carries_half_the_heat": 0.23}, "frequency_below_which_heat_is_carried_cm-1": {"50%": 35, "90%": 65}, "percent_of_heat_by_frequency_cm-1": {"0 to 20": 17, "20 to 40": 47, "40 to 60": 22, "60 to 80": 6, "80 to 100": 2, "100 to 120": 1, "over 120": 5}, "percent_of_heat_by_branch": {"1": 46, "2": 32, "3": 15, "4": 1, "5": 1, "6": 0, "7 to 24": 5}, "modes_that_carry_the_most_heat": [{"branch": 1, "at": "q = (0, 0, 1/11)", "equivalent_wavevectors": 2, "frequency_cm-1": 17, "speed_km_per_s": 3.4, "lifetime_ps": 120, "percent_of_heat": 4.4}, {"branch": 1, "at": "q = (0, 1/11, 0)", "equivalent_wavevectors": 2, "frequency_cm-1": 17, "speed_km_per_s": 3.5, "lifetime_ps": 110, "percent_of_heat": 4.3}, {"branch": 1, "at": "q = (1/5, 0, −1/11)", "equivalent_wavevectors": 2, "frequency_cm-1": 17, "speed_km_per_s": 2.9, "lifetime_ps": 130, "percent_of_heat": 3.6}, {"branch": 3, "at": "q = (0, 1/11, 0)", "equivalent_wavevectors": 2, "frequency_cm-1": 31, "speed_km_per_s": 5.3, "lifetime_ps": 33, "percent_of_heat": 3.0}, {"branch": 2, "at": "q = (1/5, 1/11, −1/11)", "equivalent_wavevectors": 4, "frequency_cm-1": 27, "speed_km_per_s": 3.2, "lifetime_ps": 50, "percent_of_heat": 2.9}, {"branch": 2, "at": "q = (0, 0, 1/11)", "equivalent_wavevectors": 2, "frequency_cm-1": 22, "speed_km_per_s": 3.4, "lifetime_ps": 71, "percent_of_heat": 2.7}, {"branch": 3, "at": "q = (1/5, 0, 0)", "equivalent_wavevectors": 2, "frequency_cm-1": 35, "speed_km_per_s": 5.3, "lifetime_ps": 29, "percent_of_heat": 2.6}, {"branch": 2, "at": "q = (1/5, 0, 0)", "equivalent_wavevectors": 2, "frequency_cm-1": 22, "speed_km_per_s": 3.4, "lifetime_ps": 68, "percent_of_heat": 2.5}], "heat_capacity_weighted_anharmonic_linewidth_percent_of_frequency": 5.7, "cubic_forces_at_classical_thermal_displacements_percent_of_harmonic": 27, "four_phonon_percent_of_heat_carrying_phonons_scattering": 22, "tunnelling_percent_of_conductivity": 7}, "structure": {"cell": {"a": 11.871, "b": 5.365, "c": 5.369, "beta": 116.57}, "sites": [["Cu", "4c", 0.1321, 0, 0.8676], ["Al", "4c", 0.1274, 0.5205, 0.3839], ["Se", "2a", 0, 0.2625, 0], ["S", "2b", 0, 0.7578, 0.5], ["S", "4c", 0.2501, 0.2652, 0.7413]], "relaxed_in": "r²SCAN", "starting_structure": "a calculated one from the Open Quantum Materials Database"}, "ground_state": {"method": "r²SCAN", "program": "dft", "energy_above_hull_meV_per_atom": 5, "magnetic_order": "none"}, "notes_on_the_results": {"notes": ["The conductivity would be 28% higher without four-phonon scattering, and unchanged in the relaxation-time approximation.", "Our own correction for the longest sound waves, which phono3py's mesh samples poorly, gives 19% of the conductivity.", "Tunnelling isn't calculated again for the mean values without four-phonon scattering, with one isotope of each element and in grains, but is held at 0.19 W/(m K).", "By the fitted force constants, the lowest optical mode at Γ is 75 cm⁻¹, with 74% of its kinetic energy on Cu and 13% on S; and the lowest mode of the waves that double the cell, at q = (1/2, 1/2, 1/2), is 63 cm⁻¹, with 63% of its kinetic energy on Cu and 29% on Se.", "At 600 K its phonons are strongly damped. Heat then also shifts their frequencies, which is left out, and can change the value by a third or more.", "A separate calculation of its harmonic spectrum, by frozen waves, found no imaginary mode at its own wavevectors."]}, "run_times": {"this_property": ["Drawing of randomly displaced supercells: 1 s on 4 vCPUs (AMD EPYC).", "r²SCAN single point, 74 runs: from 7 s (40 atoms, 12 k-points) to 23 s (40 atoms, 24 k-points) on 16 vCPUs, summing to 14 min.", "r²SCAN single point, 108 runs: from 11 s (24 atoms, 12 k-points) to 30 s (32 atoms, 12 k-points) on 4 vCPUs (AMD EPYC), summing to 35 min.", "r²SCAN DFPT permittivity and Born charges with their ground state (8 atoms, 96 k-points, further k-points of its own for the field's response): 26 s on 16 vCPUs (AMD EPYC).", "phono3py and FourPhonon, phonon Boltzmann transport with three-phonon scattering and randomly sampled four-phonon processes, after a fit of force constants to given forces (8 atoms, 1,210 three-phonon q-points): 5.5 min on 16 vCPUs (AMD EPYC).", "Together these used 7.6 vCPU-hours."]}}